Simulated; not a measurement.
{"formula": "Cr2MnZn", "space_group": "P4mm", "property": "Bader charges", "method": {"name": "r²SCAN, with Bader's analysis of the density", "program": "our DFT code", "known_error": "In our tests on over 100 crystals, our DFT code's and VASP's mean charges of an element differed by 0.01 e in the median, and by about 0.3 e at most, in perchlorates, where our DFT code's match a calculation with all the electrons."}, "notes": ["Sites are numbered by element in the order of the structure's list, and are given only where an element's atoms differ by 0.05 e or more.", "A Bader charge is not an oxidation state: in a salt it's usually smaller, and in an alloy it also counts how the atoms share the space.", "Our own script averages the atoms' charges, and gives any maximum of the density on a bond between two like atoms of a non-metal or metalloid to those atoms.", "Electrons between the atoms, as in an electride, count as an atom's unless the density has a maximum there.", "The remaining notes are on the crystal's structure and ground state.", "r²SCAN puts the magnetic metals Cr, Fe and Co too low in energy beside many of their compounds, so one that has been made can seem unstable, most of all where that element is among its competing phases.", "r²SCAN can give a metal moments that are too large, or that the real one lacks, and can choose the wrong order.", "r²SCAN's large moments on Cr made several metals' volumes over 5% too large in our tests."], "structure": {"cell": {"a": 3.133, "c": 5.735}, "sites": [["Cr", "1a", 0, 0, 0], ["Cr", "1b", 0.5, 0.5, 0.2479], ["Mn", "1a", 0, 0, 0.4961], ["Zn", "1b", 0.5, 0.5, 0.7468]], "relaxed_in": "r²SCAN", "starting_structure": "a calculated one from the Alexandria database"}, "values": {"mean_charges_e": {"Cr": 0.18, "Mn": 0.15, "Zn": -0.51}, "charges_of_unlike_sites_e": {"Cr1": 0.28, "Cr2": 0.09}, "mean_basin_volumes_Å3": {"Cr": 13.6, "Mn": 13.7, "Zn": 15.4}}, "ground_state": {"method": "r²SCAN", "program": "our DFT code", "energy_above_hull_meV_per_atom": 44, "magnetic_order": "antiferromagnetic"}, "run_times": {"this_property": ["Our DFT code, r²SCAN single point with Bader charges (8 atoms, 1,936 k-points, spin-polarised): 28 s on 16 vCPUs (AMD EPYC)."]}}